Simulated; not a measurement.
{"formula": "Ag2FeSn3Se8", "space_group": "R-3m", "property": "dielectric response", "method": {"name": "PBEsol+U (U = 3.5 eV on Fe) perturbation theory, at 0 K", "program": "dft", "known_error": "In our tests of PBEsol on magnetic insulators, nearly all with a U, the electronic permittivity was typically 17% above the measured one (17 crystals, whose mean errors ran from 5 to 40%), and the static one typically 15% off, mostly too high, and at worst by about 43% (19, many measured at room temperature)."}, "notes": ["HSE06, or a U, can also open a gap in a crystal that is really a metal, and an insulator's response then doesn't apply to it.", "The remaining notes are on the crystal's structure and ground state.", "Without a U, r²SCAN can turn an insulating sulfide or selenide with moments into a metal, as r²SCAN did GaV₄S₈ in our tests, though most such metals had no gap in HSE06 either.", "r²SCAN can give a metal moments that are too large, or that the real one lacks, and can choose the wrong order."], "caution": "Some of these results are doubtful; see the notes after them.", "values": {"static_permittivity": null, "electronic_permittivity": null, "ionic_permittivity": null, "refractive_index": null, "principal_refractive_indices": null, "birefringence": null, "reflectance_below_the_gap": null, "electronic_polarisability_Å3_per_formula_unit": null, "static_permittivity_tensor": null, "electronic_permittivity_tensor": null, "born_charges_e": null, "infrared_active_frequencies_cm-1": null, "permittivity_that_each_adds": null, "other_optical_frequencies_cm-1": null, "highest_polar_longitudinal_frequency_cm-1": null}, "structure": {"cell": {"a": 7.974, "c": 19.186}, "sites": [["Ag", "6c", 0, 0, 0.3896], ["Fe", "3a", 0, 0, 0], ["Sn", "9d", 0.5, 0, 0.5], ["Se", "6c", 0, 0, 0.2475], ["Se", "18h", 0.1503, 0.8497, 0.0832]], "relaxed_in": "r²SCAN", "starting_structure": "a calculated one, made by putting other elements into a structure from the Materials Project or the Crystallography Open Database and relaxing it with the learned potential PET-OMat"}, "ground_state": {"method": "r²SCAN", "program": "dft", "energy_above_hull_meV_per_atom": 12, "magnetic_order": "antiferromagnetic"}, "notes_on_the_results": {"notes": ["No permittivity is given. In r²SCAN the gap is under 0.3 eV, so the crystal was relaxed again in PBEsol+U, with a U of 3.5 eV on Fe. These results are for that crystal, and the structure that is given is the one from which it began. The new cell is 2.2% smaller. In PBEsol+U the crystal has no gap, so it screens a steady field completely.", "The crystal has no gap in r²SCAN, and a separate run found one of 0.24 eV in HSE06. That gap is without spin–orbit coupling, which could narrow or close it.", "The remaining notes are on the crystal's structure and ground state.", "In its magnetic order, a distortion shifts atoms by up to 0.02 Å, which is averaged out in the structure that is given."]}, "run_times": {"this_property": ["r²SCAN+U single point, 3 runs (28 atoms, spin-polarised): from 16 s (15 k-points) to 80 s (147 k-points) on 16 vCPUs (Intel Xeon), summing to 2.0 min.", "r²SCAN+U search for the lowest filling of the orbitals (28 atoms, 4 k-points, spin-polarised, light settings): 4.0 min on 16 vCPUs (Intel Xeon).", "r²SCAN+U relaxation (28 atoms, 64 k-points, spin-polarised, 6 steps): 99 s on 16 vCPUs (Intel Xeon).", "PBEsol+U single point, 2 runs (28 atoms, 15 k-points, spin-polarised): 38 s each on 4 vCPUs (Intel Xeon).", "PBEsol+U single point (28 atoms, 147 k-points, spin-polarised): 97 s on 16 vCPUs (Intel Xeon).", "PBEsol+U search for the lowest filling of the orbitals (28 atoms, 4 k-points, spin-polarised, light settings): 2.0 min on 16 vCPUs (Intel Xeon).", "PBEsol+U relaxation (28 atoms, 64 k-points, spin-polarised, 5 steps): 1.7 min on 16 vCPUs (Intel Xeon).", "PBEsol+U single point with band energies, 3 runs (28 atoms, 147 k-points, spin-polarised): from 70 s (bands at 15 k-points) to 2.5 min (bands at 102 k-points) on 16 vCPUs (Intel Xeon), summing to 5.0 min.", "Together these used 4.9 vCPU-hours."]}}